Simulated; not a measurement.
{"formula": "C30H34O2", "space_group": "P-1", "property": "relaxed structure and formation energy", "method": {"name": "r²SCAN+rVV10", "program": "dft", "known_error": "On molecular and organic crystals with hydrogen in our tests, none with a Hubbard U, it put 14 formation energies 0.1 eV per atom below their measured enthalpies, and made volumes 5% too small, on average. Its competing phases and elements may have used any of our builds. Put on one zero, their energies agreed within 0.13 meV per atom in nine of ten, but about one magnetic run in fifty ended in another state."}, "notes": ["The hull is built from a list of measured and predicted phases of these elements, in the same method. Most of those were relaxed by a learned potential and then loosely by DFT, which in a few left the potential's cell as it was.", "The formation energy leaves out zero-point energy, which matters with so much hydrogen.", "The cohesive energy is relative to free atoms, and not to free molecules.", "An organic compound can lie far above the hull and still keep, since its bonds change only over high barriers.", "The groups are judged by their atoms' distances, and leave out bonds to metals.", "A label such as C1 counts that element's sites, in the structure's order.", "The formation energy is relative to graphite, H₂ molecules and O₂ molecules.", "Our list of phases has no other structure of this formula, so none was compared.", "In a crystal of molecules, the gap in r²SCAN+rVV10 was typically 35 to 45% narrower than by G₀W₀ in our tests."], "values": {"formation_energy_eV_per_atom": -0.12, "energy_above_hull_meV_per_atom": 123, "cohesive_energy_eV_per_atom": 4.91, "band_gap_eV": 3.03, "gap_is_direct": false, "least_direct_gap_eV": 3.04, "density_g_per_cm3": 1.27, "volume_Å3_per_atom": 8.43, "magnetic_order": "none", "covalent_groups_of_non_metals_per_formula_unit": {"C30H34O2": 1}, "dimensions_of_bonding": 0, "is_polar": false, "nearest_neighbours_Å": {"C–H": 1.09, "C–O": 1.22, "C–C": 1.39}, "neighbours": {"C1, C3, C8, C12 and C13": "3 H at 1.09 to 1.10 Å and 1 C at 1.49 to 1.51 Å", "C2, C4, C5, C6, C10, C11 and C14": "3 C at 1.39 to 1.51 Å", "C7 and C15": "1 H at 1.09 Å and 2 C at 1.39 Å (C–C–C 122°)", "C9": "1 O at 1.22 Å and 2 C at 1.49 and 1.50 Å", "H1, H2, H3, H4, H5, H6, H7, H8, H9, H10, H11, H12, H13, H14, H15, H16 and H17": "1 C at 1.09 to 1.10 Å", "O": "1 C at 1.22 Å"}, "lowest_mixture_of_other_formulas": [{"formula": "CH4", "space_group": "I-43m", "share_of_atoms": 0.568, "formation_energy_eV_per_atom": -0.258, "structure_is_from": "the Materials Project"}, {"formula": "C", "share_of_atoms": 0.341}, {"formula": "H2O", "space_group": "R-3", "share_of_atoms": 0.091, "formation_energy_eV_per_atom": -1.067, "structure_is_from": "the Materials Project"}], "energy_above_that_mixture_meV_per_atom": 123}, "structure": {"cell": {"a": 8.34, "b": 8.383, "c": 8.751, "alpha": 69.19, "beta": 85.93, "gamma": 76.72}, "sites": [["C", "2i", 0.0018, 0.2034, 0.0767], ["C", "2i", 0.0425, 0.8632, 0.4368], ["C", "2i", 0.083, 0.7189, 0.3675], ["C", "2i", 0.0979, 0.1249, 0.4662], ["C", "2i", 0.1382, 0.9889, 0.403], ["C", "2i", 0.1752, 0.23, 0.0476], ["C", "2i", 0.2028, 0.3666, 0.9082], ["C", "2i", 0.2038, 0.2565, 0.4329], ["C", "2i", 0.2914, 0.9744, 0.3027], ["C", "2i", 0.3106, 0.1204, 0.1497], ["C", "2i", 0.3591, 0.3999, 0.8657], ["C", "2i", 0.387, 0.5417, 0.7116], ["C", "2i", 0.3799, 0.9519, 0.7878], ["C", "2i", 0.4704, 0.1527, 0.1084], ["C", "2i", 0.4903, 0.2921, 0.9688], ["H", "2i", 0.0042, 0.9321, 0.8993], ["H", "2i", 0.0172, 0.271, 0.712], ["H", "2i", 0.0538, 0.7635, 0.8187], ["H", "2i", 0.0751, 0.7134, 0.0303], ["H", "2i", 0.097, 0.5916, 0.4653], ["H", "2i", 0.0983, 0.4497, 0.8298], ["H", "2i", 0.1968, 0.7186, 0.2988], ["H", "2i", 0.1552, 0.3758, 0.3299], ["H", "2i", 0.2107, 0.2947, 0.5386], ["H", "2i", 0.2793, 0.6494, 0.6733], ["H", "2i", 0.2792, 0.8842, 0.827], ["H", "2i", 0.3298, 0.2062, 0.4033], ["H", "2i", 0.342, 0.0819, 0.7964], ["H", "2i", 0.3872, 0.6823, 0.0603], ["H", "2i", 0.4023, 0.9713, 0.6587], ["H", "2i", 0.4155, 0.4895, 0.6122], ["H", "2i", 0.4914, 0.5946, 0.724], ["O", "2i", 0.4012, 0.8429, 0.3542]], "relaxed_in": "r²SCAN+rVV10", "before_relaxation": {"source": "a measured one from the Crystallography Open Database", "space_group": "P-1", "cell": {"a": 8.492, "b": 8.615, "c": 9.287, "alpha": 66.87, "beta": 84.16, "gamma": 76.78}, "sites": [["C", "2i", 0.0008, 0.2055, 0.075], ["C", "2i", 0.033, 0.8722, 0.436], ["C", "2i", 0.065, 0.739, 0.3632], ["C", "2i", 0.0999, 0.1216, 0.462], ["C", "2i", 0.1306, 0.9944, 0.3989], ["C", "2i", 0.1732, 0.2301, 0.0448], ["C", "2i", 0.2055, 0.3617, 0.9059], ["C", "2i", 0.208, 0.2506, 0.4225], ["C", "2i", 0.2793, 0.9797, 0.2962], ["C", "2i", 0.3025, 0.1247, 0.1452], ["C", "2i", 0.3596, 0.3935, 0.864], ["C", "2i", 0.3922, 0.5339, 0.711], ["C", "2i", 0.3938, 0.9492, 0.7967], ["C", "2i", 0.4605, 0.1545, 0.1034], ["C", "2i", 0.4838, 0.2901, 0.9644], ["H", "2i", 0.0017, 0.9122, 0.9043], ["H", "2i", 0.0343, 0.2642, 0.6755], ["H", "2i", 0.0425, 0.7673, 0.8362], ["H", "2i", 0.0631, 0.7196, 0.0153], ["H", "2i", 0.1083, 0.6278, 0.4405], ["H", "2i", 0.1204, 0.4305, 0.839], ["H", "2i", 0.1413, 0.7688, 0.2782], ["H", "2i", 0.1595, 0.3565, 0.3413], ["H", "2i", 0.2213, 0.2721, 0.514], ["H", "2i", 0.2924, 0.613, 0.6708], ["H", "2i", 0.3034, 0.8943, 0.8376], ["H", "2i", 0.3117, 0.2051, 0.3871], ["H", "2i", 0.3681, 0.0632, 0.7976], ["H", "2i", 0.4125, 0.6884, 0.0616], ["H", "2i", 0.4168, 0.9561, 0.6913], ["H", "2i", 0.4391, 0.4834, 0.6369], ["H", "2i", 0.4657, 0.5946, 0.728], ["O", "2i", 0.3817, 0.848, 0.3423]]}}, "measured": ["Measured at an unlisted temperature: a = 8.492 Å, b = 8.615 Å, c = 9.287 Å, α = 66.87°, β = 84.16° and γ = 76.78° (Journal of Organic Chemistry, 2003; COD 4022510). The relaxed volume is 8.5% smaller. In the measured cell, the relaxed fractional coordinates put every atom but H within 0.20 Å of its measured place, and every H within 0.56 Å. A measured place of H is often rough, above all where it was found with X-rays, which hardly see H and put it too near the atom that it is bonded to."], "notes_on_the_results": {"notes": ["DFT reaches this structure both by itself and after a learned potential has taken the relaxation's first steps. No distortion of lower symmetry was looked for, except any that an order of spins or orbitals brings, so the crystal may be unstable against one.", "Its volume ends 8% smaller than in the measured structure from which it began. The calculation leaves out thermal and zero-point expansion.", "The strongest bonds, judged by their lengths, form separate C₃₀H₃₄O₂ groups, and the shortest contact between those is H–H at 2.31 Å. Between atoms other than H it is C–O at 3.26 Å.", "No moments survive from a start with parallel spins.", "The band gap is indirect, from the zone-boundary point k = (0, 0, 0.5) to a point near k = (0.11, 0.2, 0.33). At their nearest, the two edges' k-points lie 0.24 Å⁻¹ apart. The least direct gap lies at a point near k = (0.01, 0.33, 0.41). Here k is in the reciprocal axes of the conventional cell."]}, "run_times": {"relaxation_and_ground_state": ["The learned potential PET-MAD, first guess at the structure, which DFT may not use (66 atoms): 58 s on 4 vCPUs (AMD EPYC).", "r²SCAN+rVV10 single point, 2 runs (66 atoms, spin-polarised): 14 s (3×3×3 k-mesh) and 15 s (18 k-points) on 16 vCPUs (AMD EPYC).", "r²SCAN+rVV10 relaxation, 4 runs (66 atoms): from 12 s (12 k-points, 2 steps) to 33 s (3×3×3 k-mesh, 13 steps) on 16 vCPUs (AMD EPYC), summing to 96 s.", "r²SCAN+rVV10 single point with band energies, 3 runs (66 atoms, 18 k-points): from 9 s (bands at 15 k-points) to 26 s (bands at 106 k-points) on 16 vCPUs (AMD EPYC), summing to 54 s.", "Together these used 52 vCPU-minutes."]}}